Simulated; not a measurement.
{"series": "Ions by the loss of tBu-dad from Ru(CO)ₙ(tBu-dad), in the gas", "what_changes": "the number of CO ligands, n", "about": "These values are gathered from the members' own records, and the series may have further members that aren't given here. A pair of members is compared in the methods that have both. The methods disagree on it if two put it in opposite orders, each by more than any stated margin, and it's otherwise too close to tell if one is within that margin. Signs are counted likewise. A percentage is null where the mean size is within the margin. Agreement between methods doesn't show that they're right.", "quantities": [{"quantity": "the threshold at 0 K of dissociative attachment, with the electron on what is lost, in eV", "methods_and_checks": ["A threshold is the least energy that an electron has to bring for the parts at rest, with no barrier or resonance calculated, and a negative one means that the step gives out energy. Single points in PySCF, in a triple-zeta basis with diffuse functions (quadruple zeta for CCSD(T)), on ωB97X-D3(BJ) structures, with a shared spin–orbit shift and, unless the value is vertical, zero-point energy. A member may never have been made. Each ion has the lowest form that any start reached. Other isomers weren't searched for, and may lie lower. Thresholds of attachment aren't checked against measurements."], "members": [{"member": "e⁻ + Ru(tBu-dad) → Ru + tBu-dad⁻", "note": "The methods disagree on the spin of Ru(tBu-dad): the singlet is lower in r²SCAN-D4, by up to 0.09 eV. The relaxed Ru(tBu-dad) is taken as the triplet in every method. One determinant may give only part of the spin–orbit lowering of the free Ru, so thresholds that produce it may be too high.", "ωB97M-V": 2.13, "PBE0-D3(BJ)": 2.1, "r²SCAN-D4": 2.34, "B2GP-PLYP-D3(BJ)": 2.41}, {"member": "e⁻ + Ru(CO)(tBu-dad) → Ru(CO) + tBu-dad⁻", "note": "The triplet of Ru(CO)(tBu-dad) lies too close to its singlet to be sure of its spin.", "ωB97M-V": 2.27, "PBE0-D3(BJ)": 2.47, "r²SCAN-D4": 2.63, "B2GP-PLYP-D3(BJ)": 3.1}, {"member": "e⁻ + Ru(CO)2(tBu-dad) → Ru(CO)2 + tBu-dad⁻", "note": "The singlet of Ru(CO)2(tBu-dad) lies too close to its triplet to be sure of its spin.", "ωB97M-V": 2.59, "PBE0-D3(BJ)": 2.67, "r²SCAN-D4": 2.61, "B2GP-PLYP-D3(BJ)": 2.66}, {"member": "e⁻ + Ru(CO)3(tBu-dad) → Ru(CO)3 + tBu-dad⁻", "note": "In the reference determinant of B2GP-PLYP-D3(BJ), Ru(CO)3(tBu-dad) is a mixture of spins (⟨S²⟩ is 0.64, against 0.00 for a pure singlet), which makes B2GP-PLYP-D3(BJ) less sure. ", "ωB97M-V": 2.27, "PBE0-D3(BJ)": 2.45, "r²SCAN-D4": 2.53, "B2GP-PLYP-D3(BJ)": 2.47}], "agreement": {"margin": 0.05, "all methods": {"on_each_member's_sign": {"agree": 4, "disagree": 0}, "on_each_pair's_order": {"agree": 4, "disagree": 1, "too_close_to_tell": 1}}, "PBE0-D3(BJ) against ωB97M-V": {"on_each_member's_sign": {"agree": 4, "disagree": 0}, "on_each_pair's_order": {"agree": 5, "disagree": 0, "too_close_to_tell": 1}, "mean_difference": 0.108, "mean_absolute_difference_as_percent_of_the_mean_size": 5.3, "mean_absolute_difference_in_changes_between_members_as_percent_of_their_mean_size": 57.2}, "r²SCAN-D4 against ωB97M-V": {"on_each_member's_sign": {"agree": 4, "disagree": 0}, "on_each_pair's_order": {"agree": 4, "disagree": 0, "too_close_to_tell": 2}, "mean_difference": 0.212, "mean_absolute_difference_as_percent_of_the_mean_size": 9.2, "mean_absolute_difference_in_changes_between_members_as_percent_of_their_mean_size": 77.5}, "B2GP-PLYP-D3(BJ) against ωB97M-V": {"on_each_member's_sign": {"agree": 4, "disagree": 0}, "on_each_pair's_order": {"agree": 4, "disagree": 1, "too_close_to_tell": 1}, "mean_difference": 0.345, "mean_absolute_difference_as_percent_of_the_mean_size": 14.9, "mean_absolute_difference_in_changes_between_members_as_percent_of_their_mean_size": 171.0}}}, {"quantity": "the threshold at 0 K of dissociative ionisation, in eV", "methods_and_checks": ["A threshold is the least energy that an electron has to bring for the parts at rest, with no barrier or resonance calculated, and a negative one means that the step gives out energy. Single points in PySCF, in a triple-zeta basis with diffuse functions (quadruple zeta for CCSD(T)), on ωB97X-D3(BJ) structures, with a shared spin–orbit shift and, unless the value is vertical, zero-point energy. A member may never have been made. Each ion has the lowest form that any start reached. Other isomers weren't searched for, and may lie lower. The check that follows covers only the members that are marked as within it. On 16 measured thresholds of dissociative ionisation (of halomethanes, three hydrides and three carbonyls), ωB97M-V is off by a mean of 0.25 eV (2.1%), which passes the limit of 3% that was set beforehand, as do its trends."], "members": [{"member": "e⁻ + Ru(tBu-dad) → Ru⁺ + tBu-dad + 2 e⁻", "note": "The methods disagree on the spin of Ru(tBu-dad): the singlet is lower in r²SCAN-D4, by up to 0.09 eV. The relaxed Ru(tBu-dad) is taken as the triplet in every method. ωB97M-V lies 0.48 eV outside the other functionals' range for this value, so the main value is unsure. In smaller compounds of transition metals where it did so, CCSD(T) usually lay towards the others. Its own record has more doubts.", "ωB97M-V": 9.19, "PBE0-D3(BJ)": 9.7, "r²SCAN-D4": 10.28, "B2GP-PLYP-D3(BJ)": 9.66}, {"member": "e⁻ + Ru(CO)(tBu-dad) → Ru(CO)⁺ + tBu-dad + 2 e⁻", "note": "ωB97M-V lies 0.50 eV outside the other functionals' range for this value, so the main value is unsure. In smaller compounds of transition metals where it did so, CCSD(T) usually lay towards the others. The triplet of Ru(CO)(tBu-dad) lies too close to its singlet to be sure of its spin.", "ωB97M-V": 9.84, "PBE0-D3(BJ)": 10.34, "r²SCAN-D4": 10.85, "B2GP-PLYP-D3(BJ)": 10.88}, {"member": "e⁻ + Ru(CO)2(tBu-dad) → Ru(CO)2⁺ + tBu-dad + 2 e⁻", "note": "ωB97M-V lies 0.44 eV outside the other functionals' range for this value, so the main value is unsure. In smaller compounds of transition metals where it did so, CCSD(T) usually lay towards the others. The singlet of Ru(CO)2(tBu-dad) lies too close to its triplet to be sure of its spin.", "ωB97M-V": 9.97, "PBE0-D3(BJ)": 10.41, "r²SCAN-D4": 10.64, "B2GP-PLYP-D3(BJ)": 10.58}, {"member": "e⁻ + Ru(CO)3(tBu-dad) → Ru(CO)3⁺ + tBu-dad + 2 e⁻", "note": "ωB97M-V lies 0.61 eV outside the other functionals' range for this value, so the main value is unsure. In smaller compounds of transition metals where it did so, CCSD(T) usually lay towards the others. In the reference determinant of B2GP-PLYP-D3(BJ), Ru(CO)3(tBu-dad) is a mixture of spins (⟨S²⟩ is 0.64, against 0.00 for a pure singlet), which makes B2GP-PLYP-D3(BJ) less sure. Its own record has more doubts.", "ωB97M-V": 9.6, "PBE0-D3(BJ)": 10.21, "r²SCAN-D4": 10.64, "B2GP-PLYP-D3(BJ)": 10.37}], "agreement": {"margin": 0.05, "all methods": {"on_each_member's_sign": {"agree": 4, "disagree": 0}, "on_each_pair's_order": {"agree": 4, "disagree": 1, "too_close_to_tell": 1}}, "PBE0-D3(BJ) against ωB97M-V": {"on_each_member's_sign": {"agree": 4, "disagree": 0}, "on_each_pair's_order": {"agree": 6, "disagree": 0}, "mean_difference": 0.515, "mean_absolute_difference_as_percent_of_the_mean_size": 5.3, "mean_absolute_difference_in_changes_between_members_as_percent_of_their_mean_size": 20.2}, "r²SCAN-D4 against ωB97M-V": {"on_each_member's_sign": {"agree": 4, "disagree": 0}, "on_each_pair's_order": {"agree": 4, "disagree": 1, "too_close_to_tell": 1}, "mean_difference": 0.953, "mean_absolute_difference_as_percent_of_the_mean_size": 9.9, "mean_absolute_difference_in_changes_between_members_as_percent_of_their_mean_size": 50.0}, "B2GP-PLYP-D3(BJ) against ωB97M-V": {"on_each_member's_sign": {"agree": 4, "disagree": 0}, "on_each_pair's_order": {"agree": 5, "disagree": 1}, "mean_difference": 0.723, "mean_absolute_difference_as_percent_of_the_mean_size": 7.5, "mean_absolute_difference_in_changes_between_members_as_percent_of_their_mean_size": 72.5}}}, {"quantity": "the threshold at 0 K of dissociative attachment, with the electron on what remains, in eV", "methods_and_checks": ["A threshold is the least energy that an electron has to bring for the parts at rest, with no barrier or resonance calculated, and a negative one means that the step gives out energy. Single points in PySCF, in a triple-zeta basis with diffuse functions (quadruple zeta for CCSD(T)), on ωB97X-D3(BJ) structures, with a shared spin–orbit shift and, unless the value is vertical, zero-point energy. A member may never have been made. Each ion has the lowest form that any start reached. Other isomers weren't searched for, and may lie lower. Thresholds of attachment aren't checked against measurements."], "members": [{"member": "e⁻ + Ru(tBu-dad) → Ru⁻ + tBu-dad", "note": "The methods disagree on the spin of Ru(tBu-dad): the singlet is lower in r²SCAN-D4, by up to 0.09 eV. The relaxed Ru(tBu-dad) is taken as the triplet in every method. One determinant may give only part of the spin–orbit lowering of the free Ru⁻, so thresholds that produce it may be too high.", "ωB97M-V": 1.36, "PBE0-D3(BJ)": 1.61, "r²SCAN-D4": 1.92, "B2GP-PLYP-D3(BJ)": 1.65}, {"member": "e⁻ + Ru(CO)(tBu-dad) → Ru(CO)⁻ + tBu-dad", "note": "The triplet of Ru(CO)(tBu-dad) lies too close to its singlet to be sure of its spin. In the reference determinant of B2GP-PLYP-D3(BJ), Ru(CO)⁻ is a mixture of spins (⟨S²⟩ is 1.43, against 0.75 for a pure doublet), which makes B2GP-PLYP-D3(BJ) less sure.", "ωB97M-V": 1.53, "PBE0-D3(BJ)": 1.72, "r²SCAN-D4": 1.85, "B2GP-PLYP-D3(BJ)": 2.13}, {"member": "e⁻ + Ru(CO)2(tBu-dad) → Ru(CO)2⁻ + tBu-dad", "note": "The singlet of Ru(CO)2(tBu-dad) lies too close to its triplet to be sure of its spin.", "ωB97M-V": 1.58, "PBE0-D3(BJ)": 1.59, "r²SCAN-D4": 1.54, "B2GP-PLYP-D3(BJ)": 1.38}, {"member": "e⁻ + Ru(CO)3(tBu-dad) → Ru(CO)3⁻ + tBu-dad", "note": "In the reference determinant of B2GP-PLYP-D3(BJ), Ru(CO)3(tBu-dad) is a mixture of spins (⟨S²⟩ is 0.64, against 0.00 for a pure singlet), which makes B2GP-PLYP-D3(BJ) less sure. ", "ωB97M-V": 0.86, "PBE0-D3(BJ)": 0.93, "r²SCAN-D4": 0.96, "B2GP-PLYP-D3(BJ)": 0.59}], "agreement": {"margin": 0.05, "all methods": {"on_each_member's_sign": {"agree": 4, "disagree": 0}, "on_each_pair's_order": {"agree": 3, "disagree": 2, "too_close_to_tell": 1}}, "PBE0-D3(BJ) against ωB97M-V": {"on_each_member's_sign": {"agree": 4, "disagree": 0}, "on_each_pair's_order": {"agree": 4, "disagree": 0, "too_close_to_tell": 2}, "mean_difference": 0.13, "mean_absolute_difference_as_percent_of_the_mean_size": 9.8, "mean_absolute_difference_in_changes_between_members_as_percent_of_their_mean_size": 36.1}, "r²SCAN-D4 against ωB97M-V": {"on_each_member's_sign": {"agree": 4, "disagree": 0}, "on_each_pair's_order": {"agree": 3, "disagree": 2, "too_close_to_tell": 1}, "mean_difference": 0.235, "mean_absolute_difference_as_percent_of_the_mean_size": 19.1, "mean_absolute_difference_in_changes_between_members_as_percent_of_their_mean_size": 86.7}, "B2GP-PLYP-D3(BJ) against ωB97M-V": {"on_each_member's_sign": {"agree": 4, "disagree": 0}, "on_each_pair's_order": {"agree": 4, "disagree": 1, "too_close_to_tell": 1}, "mean_difference": 0.105, "mean_absolute_difference_as_percent_of_the_mean_size": 25.5, "mean_absolute_difference_in_changes_between_members_as_percent_of_their_mean_size": 133.0}}}]}